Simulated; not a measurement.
{"formula": "Zr2CoP2", "space_group": "P6_3/mmc", "property": "magnetic ground state among collinear orders", "method": {"name": "r²SCAN", "program": "dft", "known_error": "On metals of V to Ni other than oxides and halides in our tests, it told rightly whether a magnet has a net moment or is an antiferromagnet in 82 of 96, made strong magnets' net moments 14% too large on average, and gave moments to 13 of 22 that have no magnetic order. Its competing phases and elements may have used any of our builds. Put on one zero, their energies agreed within 0.13 meV per atom in nine of ten, but about one magnetic run in fifty ended in another state."}, "notes": ["The moments are spins alone, and a site's is that within a sphere whose radius is about 0.4 of its atom's shortest bond.", "A label such as P1 counts that element's sites, in the structure's order.", "r²SCAN puts the magnetic metals Cr, Fe and Co too low in energy beside many of their compounds, so one that has been made can seem unstable, most of all where that element is among its competing phases.", "Plain r²SCAN's moments in the antiferromagnetic metals that we tested were about right where the measured ones are large, but 1 to 2 μB too high where those are about 2 μB or less. Plain r²SCAN also gives moments, small or large, to many metals that have no magnetic order."], "caution": "Some of these results are doubtful; see the notes after them.", "values": {"magnetic_order": "antiferromagnetic", "kind_of_order_is_decided_in_this_method": true, "net_moment_μB_per_formula_unit": 0.0, "site_moments_μB": {"Co": [0.79, -0.79], "P1": [0.04, -0.04]}, "list_of_orders": [{"order": "spins opposed in 2/3 of the Co–Co pairs at 3.83 Å, none at 6.28 Å and 1/3 at 6.64 Å", "energy_meV_per_magnetic_atom": -15.5}, {"order": "the ground state's order (spins opposed in 2/3 of the Co–Co pairs at 3.83 Å, none at 6.28 Å and 2/3 at 6.64 Å)", "energy_meV_per_magnetic_atom": -14.0}, {"order": "parallel spins", "energy_meV_per_magnetic_atom": 0}, {"order": "spins opposed in 2/3 of the Co–Co pairs at 3.83 Å, half at 6.28 Å and 2/3 at 6.64 Å", "energy_meV_per_magnetic_atom": 9.2}]}, "structure": {"cell": {"a": 3.83, "c": 12.581}, "sites": [["Zr", "4f", "1/3", "2/3", 0.6135], ["Co", "2b", 0, 0, 0.25], ["P", "2a", 0, 0, 0], ["P", "2c", "1/3", "2/3", 0.25]], "relaxed_in": "r²SCAN", "starting_structure": "a guess, made by putting other elements into another crystal's structure, and relaxing or resizing it with learned potentials"}, "ground_state": {"method": "r²SCAN", "program": "dft", "energy_above_hull_meV_per_atom": 24}, "notes_on_the_results": {"notes": ["By their coarse meshes of k-points, the list's energies can be several meV off.", "Spins are opposed in 2/3 of the Co–Co pairs at 3.83 Å. The spins form alternating (100) layers, 3.3 Å apart.", "This is the lowest state found from eight collinear starts. The list's distances and energies, per Co, are from rougher runs with fewer k-points, on the structure relaxed from parallel spins. With the two compared states relaxed and with the full k-points, this state lies 17.0 meV per Co below parallel spins. The order that is lowest in the list ends 1.5 meV per Co above this one. The list leaves out further states, from +19.5 up.", "By our own fit to the orders' energies, the couplings compete. So a non-collinear order, which this search leaves out, may be lower."]}}